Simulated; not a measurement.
{"formula": "Ca2Cu3O5", "space_group": "Immm", "property": "magnetic ground state among collinear orders", "method": {"name": "r²SCAN+U (U = 3 eV on Cu)", "program": "dft", "known_error": "It can choose the wrong order, or give one to a crystal that really has none, and on three antiferromagnets of divalent Cu in our tests, r²SCAN with a U made the strongest coupling 1.3 to 1.9 times the measured one. Its competing phases and elements may have used one too. Put on one zero, their energies agreed within 0.13 meV per atom in nine of ten, but about one magnetic run in fifty ended in another state."}, "notes": ["The moments are spins alone, and a site's is that within a sphere whose radius is about 0.4 of its atom's shortest bond.", "A label such as Cu1 counts that element's sites, in the structure's order.", "In our tests on ten oxides and oxychlorides of divalent Cu, the gap in r²SCAN with a U missed measured ones by 0.4 eV on average, and was from 1.0 too narrow to 0.4 too wide."], "caution": "Some of these results are doubtful; see the notes after them.", "structure": {"cell": {"a": 3.151, "b": 3.86, "c": 18.509}, "sites": [["Ca", "4i", 0, 0, 0.3966], ["Cu", "2a", 0, 0, 0], ["Cu", "4i", 0, 0, 0.2094], ["O", "2d", 0.5, 0, 0.5], ["O", "4i", 0, 0, 0.1035], ["O", "4j", 0.5, 0, 0.2902]], "relaxed_in": "r²SCAN+U (U = 3 eV on Cu)", "starting_structure": "a calculated one from the Open Quantum Materials Database"}, "values": {"magnetic_order": "antiferromagnetic", "kind_of_order_is_decided_in_this_method": true, "net_moment_μB_per_formula_unit": 0.0, "site_moments_μB": {"Cu1": [0.55, -0.55], "Cu2": [0.62, -0.62]}, "list_of_orders": [{"order": "the ground state's order (spins opposed in half of the Cu2–Cu2 pairs at 2.91 Å, all of the Cu1–Cu1 pairs at 3.15 Å, all at 3.85 Å, all of the Cu2–Cu2 pairs at 3.85 Å and all of the Cu1–Cu2 pairs at 3.90 Å)", "energy_meV_per_magnetic_atom": -109}, {"order": "spins opposed in half of the Cu2–Cu2 pairs at 2.91 Å, none of the Cu1–Cu1 pairs at 3.15 Å, all at 3.85 Å, all of the Cu2–Cu2 pairs at 3.85 Å and all of the Cu1–Cu2 pairs at 3.90 Å", "energy_meV_per_magnetic_atom": -107}, {"order": "spins opposed in half of the Cu2–Cu2 pairs at 2.91 Å, all of the Cu1–Cu1 pairs at 3.15 Å, all at 3.85 Å, all of the Cu2–Cu2 pairs at 3.85 Å and none of the Cu1–Cu2 pairs at 3.90 Å", "energy_meV_per_magnetic_atom": -44}, {"order": "spins opposed in none of the Cu2–Cu2 pairs at 2.91 Å, none of the Cu1–Cu1 pairs at 3.15 Å, none at 3.85 Å, none of the Cu2–Cu2 pairs at 3.85 Å and all of the Cu1–Cu2 pairs at 3.90 Å", "energy_meV_per_magnetic_atom": 0}]}, "ground_state": {"method": "r²SCAN+U", "program": "dft", "energy_above_hull_meV_per_atom": 52}, "notes_on_the_results": {"notes": ["By their coarse meshes of k-points, the list's energies can be several meV off.", "Another structure of this formula, one built by analogy in space group Cmmm, lies 22 meV per atom below the crystal.", "Spins are opposed in half of the Cu2–Cu2 pairs at 2.91 Å and in all of the Cu1–Cu1 pairs at 3.15 Å. The pairs that O bridges at over 140° are Cu–O–Cu at 3.86 Å (180°) and 3.88 Å (180°), all opposed.", "This is the lowest state found from 11 collinear starts. The list's distances and energies, per Cu, are from rougher runs with fewer k-points, on the structure relaxed from parallel spins. With the two compared states relaxed and with the full k-points, this state lies 111 meV per Cu below the state that parallel spins led to. Some spins of a parallel start turned over by themselves, so there is no relaxed parallel state to compare with. The list leaves out further states, from −43 up.", "The electrons with a U may settle in several states, and this is the lowest that a search found in this cell. A run that starts from free atoms' orbitals, with high parallel spins, ends instead in a metal. That lies 7 meV per atom above the lowest state that a search of the orbitals finds, with both on a starting guess that a learned potential had relaxed and DFT hadn't."]}}